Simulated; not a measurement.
{"formula": "LaIr2Zn4", "space_group": "P4_2/mnm", "property": "Mössbauer parameters", "of": {"nucleus": "193Ir"}, "method": {"name": "r²SCAN", "program": "dft", "known_error": "These runs use's own PAW data, which differ from the ground state's."}, "notes": ["Spin–orbit coupling is left out, which can move the gradients at and beside Ir. In our tests it moved some heavy elements' by next to nothing, and Bi's in Bi₂Se₃ by over half.", "Where the asymmetry is near 1, the signs and Vzz's axis say little."], "structure": {"cell": {"a": 7.722, "c": 4.035}, "sites": [["La", "2a", 0, 0, 0], ["Ir", "4f", 0.2891, 0.2891, 0], ["Zn", "8i", 0.1493, 0.5917, 0]], "relaxed_in": "r²SCAN", "starting_structure": "a calculated one from the Alexandria database"}, "values": {"sites": {"Ir": {"isomer_shift_mm_per_s": 0.89, "quadrupole_splitting_mm_per_s": -4.64, "Vzz_1e21_V_per_m2": -27.0, "asymmetry": 0.86, "Vzz_axis": "at right angles to c"}}}, "ground_state": {"method": "r²SCAN", "program": "dft", "energy_above_hull_meV_per_atom": 31, "magnetic_order": "none"}, "notes_on_the_results": {"notes": ["The parameters are for atoms at rest. Velocities are for the γ ray of 73 keV. The splitting has the sign of eQVzz, for the ground level's tabulated quadrupole moment Q of +751 mb (Stone, IAEA, INDC(NDS)-0833, 2021).", "By Löwdin's projections in the DFT code, Ir's d orbitals hold 8.53 electrons, and dxy + dx²−y² − (dxz + dyz)/2 − dz² is 0.00, with z along the axis of Vzz. These counts move charge from anions to cations, so they compare only between sites with like neighbours, and to about 0.03 electron. A positive imbalance makes Vzz more positive, but uneven p orbitals, which aren't counted, often outweigh it.", "The isomer shift is against Ir metal, from the density at the nucleus by a straight line that is fitted to the measured shifts of 7 sites. So few sites make the known error itself unsure, and five of them are complex ions, which we calculated in salts of our own choice."]}, "run_times": {"this_property": ["r²SCAN single point with electric field gradients (14 atoms, 784 k-points): 52 s on 4 vCPUs (Intel Xeon).", "r²SCAN single point with electric field gradients on a coarser k-mesh as a check (14 atoms, 384 k-points): 43 s on 4 vCPUs (Intel Xeon).", "r²SCAN single point (14 atoms, 384 k-points): 46 s on 4 vCPUs (AMD EPYC).", "Together these used 9.4 vCPU-minutes."]}}